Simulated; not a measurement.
{"material": "amorphous Fe₇₅P₁₈W₇", "nominal_atomic_percent": {"Fe": 75.0, "P": 18.0, "W": 7.0}, "how_its_cells_were_made": "The learned potential PET-OMat-S 1.0 cooled 4 melts of about 100 atoms (starting temperature 1600 to 1800 K) at 18 to 20 K/ps, with its pressure corrected to DFT's, to 45% of their starting temperature, and then to 300 K in a few ps. VASP, in r²SCAN at one k-point, with collinear spin from a ferromagnetic start, then relaxed each glass's atoms and volume at 0 K. So fast a quench leaves more disorder than a real glass has, and the composition may really crystallise or unmix.", "cell": "Number 3 of 4. One cell's values scatter about the glass's.", "atoms_in_the_cell": {"Fe": 75, "P": 18, "W": 7}, "structure": {"method": "A learned potential's quench, relaxed in r²SCAN by VASP.", "cubic_cell_side_angstrom": 10.661, "positions_angstrom": {"Fe": [[1.66, 9.34, 4.52], [3.39, 3.03, 7.52], [0.37, 0.84, 4.64], [2.22, 4.67, 8.91], [9.41, 5.6, 5.64], [5.19, 6.37, 3.89], [7.88, 3.76, 5.47], [1.93, 8.97, 7.19], [1.12, 2.73, 0.18], [9.02, 4.3, 3.18], [0.89, 8.22, 2.0], [4.43, 2.4, 3.55], [1.8, 0.84, 6.5], [3.3, 7.48, 5.89], [6.24, 4.15, 3.31], [10.62, 5.53, 7.82], [8.22, 8.48, 1.7], [7.13, 1.47, 6.64], [1.92, 0.15, 10.64], [4.63, 0.65, 0.41], [6.48, 5.89, 5.95], [6.21, 3.72, 7.51], [1.1, 6.37, 10.33], [10.5, 7.91, 8.56], [5.45, 1.82, 8.87], [4.3, 8.24, 8.1], [0.52, 10.2, 8.5], [10.36, 9.56, 6.27], [7.82, 9.6, 6.03], [3.76, 9.91, 5.92], [4.71, 4.25, 9.41], [2.0, 8.52, 9.76], [5.78, 10.35, 7.32], [9.01, 5.77, 9.59], [2.99, 4.47, 0.6], [5.85, 7.7, 10.51], [7.14, 4.0, 9.85], [1.72, 5.11, 6.35], [4.22, 5.6, 7.36], [2.39, 3.04, 5.13], [5.85, 10.61, 4.64], [0.66, 5.33, 4.07], [6.11, 10.0, 9.73], [8.41, 0.72, 4.55], [8.49, 7.44, 7.31], [10.4, 9.37, 0.15], [9.9, 9.37, 3.58], [3.73, 6.48, 9.71], [9.11, 3.5, 7.93], [8.17, 8.01, 9.86], [0.84, 3.14, 7.75], [9.48, 6.88, 3.12], [2.82, 9.71, 1.93], [0.64, 7.28, 5.87], [7.14, 1.55, 0.22], [7.75, 5.98, 1.02], [2.75, 0.78, 4.04], [5.1, 3.01, 0.94], [3.54, 4.52, 2.94], [9.46, 2.81, 1.19], [4.98, 3.95, 5.5], [2.35, 7.12, 3.76], [7.15, 8.42, 3.92], [6.3, 6.16, 8.78], [8.75, 0.31, 2.07], [2.98, 1.85, 1.67], [4.53, 1.55, 6.12], [5.65, 8.2, 5.92], [6.62, 1.58, 2.56], [10.43, 5.03, 1.32], [6.35, 9.92, 1.72], [3.29, 2.37, 9.93], [4.32, 8.8, 3.72], [5.42, 5.42, 0.95], [8.61, 9.94, 8.38]], "P": [[8.04, 5.28, 7.5], [1.74, 5.71, 2.03], [6.39, 2.25, 4.72], [2.05, 6.84, 7.99], [1.55, 1.44, 8.8], [4.54, 0.29, 2.68], [9.15, 7.9, 5.18], [4.01, 9.18, 10.49], [9.66, 2.09, 3.3], [6.65, 8.42, 8.12], [5.9, 7.56, 2.1], [10.39, 4.02, 9.74], [9.78, 7.14, 0.67], [7.61, 5.85, 4.03], [8.22, 10.2, 0.03], [7.35, 3.64, 1.43], [7.75, 1.96, 8.7], [3.42, 5.38, 5.01]], "W": [[10.46, 3.19, 5.43], [9.83, 1.32, 9.81], [3.52, 0.06, 8.49], [9.61, 1.18, 6.99], [3.54, 7.27, 1.43], [1.16, 3.14, 2.8], [0.66, 0.49, 2.09]]}}, "density": {"method": "The volume that VASP's r²SCAN gave after the learned potential's quench.", "known_error": "Against 31 measured amorphous metals it was 3% high on average, and its root-mean-square error in a change was 9%.", "g_per_cm3": 8.27}}